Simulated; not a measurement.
{"formula": "TiMnRhAl", "space_group": "I-4m2", "property": "altermagnetism and spin splitting", "method": {"name": "r²SCAN", "program": "dft", "known_error": "Its classing of a given order agreed with a second analysis for all 137 antiferromagnets in our tests, so it is as sure as the calculated order and structure."}, "notes": ["In the calculated order, spins are opposed in half of the Mn–Mn pairs at 4.29 Å and in all at 4.41 Å. The real crystal's pattern can be another.", "The remaining notes are on the crystal's structure and ground state.", "r²SCAN can choose the wrong magnetic order, or give one to a crystal that really has none."], "caution": "The crystal's structure or ground state is in some doubt; see the notes after the results.", "structure": {"cell": {"a": 4.413, "c": 5.89}, "sites": [["Ti", "2a", 0, 0, 0], ["Mn", "2c", 0, 0.5, 0.25], ["Rh", "2d", 0, 0.5, 0.75], ["Al", "2b", 0, 0, 0.5]], "relaxed_in": "r²SCAN", "starting_structure": "a calculated one from the Open Quantum Materials Database"}, "values": {"is_altermagnet": false, "largest_spin_moment_within_a_sphere_μB": 3.55}, "ground_state": {"method": "r²SCAN", "program": "dft", "energy_above_hull_meV_per_atom": 27, "magnetic_order": "antiferromagnetic"}, "notes_on_the_results": {"notes": ["It isn't an altermagnet, since a translation takes one spin's atoms to the other's, which makes the two spins' bands the same at every k-point. None of the orders that were searched is one.", "The remaining notes are on the crystal's structure and ground state.", "The crystal's relaxation began in space group F-43m with 4 atoms in the primitive cell, and didn't keep that symmetry.", "Calculated moments can open a gap as narrow as this crystal's in one that is really a metal, as r²SCAN's do in TaSe₂, though a real gap may also be wider."]}}